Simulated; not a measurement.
{"formula": "CuO", "space_group": "P4_2/mmc", "property": "surface energy and band edges", "of": {"face": "(1 0 1)", "termination": "O, with 2 Cu at 0.63 Å beneath it as cut"}, "method": {"name": "r²SCAN on a slab", "program": "dft", "known_error": "Magnets with a gap are untested, and on ten faces of other crystals ionisation energies were on average 0.8 eV too low in r²SCAN and 0.4 eV off in HSE06, and up to 1.7 and 1.1 too low."}, "notes": ["The slab was started in the crystal's magnetic order, and no other was tried at the face.", "The band edges are the crystal's own, and leave out the face's states in the gap.", "The moments are sizes, for each element's outermost atoms, however deep those lie. Each is within a sphere whose radius is about 0.4 of its atom's shortest bond, so a change in that bond at the face changes the value by that alone.", "The cut breaks 11.7 Cu–Cu (2.89 Å) and 11.7 Cu–O (1.94 Å) bonds per nm², for the two new faces together.", "The slab's atoms weren't shaken in DFT, so any distortion that orders the orbitals at the face may have been missed. In our tests with a U on six faces whose ions have a choice of orbitals, shaking lowered two surface energies, by 12 and 23%.", "The slab is bare and stoichiometric. A learned potential (PET-OMat) chose its cut and starting positions, from which r²SCAN relaxed it, with its middle held. A reconstruction may have been missed.", "The remaining notes are on the crystal's structure and ground state.", "A real form can lie above another if it is made at high pressure or temperature. DFT can also misrank two forms, as r²SCAN puts rutile above anatase, and hcp Co above bcc.", "r²SCAN binds monovalent Cu in oxides too weakly against divalent Cu and the metal, by about 0.1 eV for each Cu atom in our test against measurement. So it makes Cu₂O unstable against CuO and Cu, though the real one is stable.", "r²SCAN can choose the wrong magnetic order, or give one to a crystal that really has none."], "caution": "The crystal's structure or ground state is in some doubt; see the notes after the results.", "structure": {"cell": {"a": 2.894, "c": 5.141}, "sites": [["Cu", "2c", 0, 0.5, 0], ["O", "2e", 0, 0, 0.25]], "relaxed_in": "r²SCAN", "starting_structure": "a measured one from the Crystallography Open Database", "slab": {"atoms": 56, "thickness_A": 17.7, "surface_cell": {"a": 5.79, "b": 5.9, "gamma": 90.0}}}, "values": {"surface_energy_J_per_m2": 0.96, "ionisation_energy_eV": 5.47, "electron_affinity_eV": 5.07, "gap_at_face_eV": 0.26, "empty_surface_states_below_conduction_bottom_eV": 0.14, "tensile_surface_stress_averaged_over_directions_N_per_m": 0.6, "outer_atoms_move_out_from_slab_middle_A": {"O": -0.14}, "moment_within_spheres_of_topmost_atoms_μB": {"Cu": 0.49}, "their_moment_within_spheres_in_the_crystal_μB": {"Cu": 0.58}}, "measured": ["Measured on CuO (monoclinic, C2/c): ionisation energy 5.42 eV."], "ground_state": {"method": "r²SCAN", "program": "dft", "energy_above_hull_meV_per_atom": 9, "magnetic_order": "antiferromagnetic"}, "notes_on_the_results": {"notes": ["A calculation of the band edges in HSE06 failed.", "The remaining notes are on the crystal's structure and ground state.", "Its volume ends 6% larger than in the measured structure from which it began, which is beyond the usual error.", "The crystal's relaxation began in space group C2/c with 4 atoms in the primitive cell, and ended within 0.03 Å of the higher symmetry of space group P4_2/mmc.", "The crystal lies 9 meV per atom above another structure of this formula, one from the Materials Project in space group C2/c. That structure was calculated in its measured magnetic order, which our search of orders doesn't reach.", "Without a U, the gap in r²SCAN of a compound with moments on an open d shell can be several times too narrow."]}, "run_times": {"this_property": ["The learned potential PET-OMat, first guess at the structure, which DFT may not use (8 atoms): 16 s on 4 vCPUs (AMD EPYC).", "The learned potential PET-OMat, screening and relaxations of candidate slabs, 3 runs (at most 96 atoms): from 23 s (1 face) to 2.1 min (12 faces) on 16 vCPUs (Intel Xeon), summing to 3.4 min.", "r²SCAN relaxation in a fixed cell, 5 runs (spin-polarised, cell with vacuum): from 5.9 min (40 atoms, 16 k-points, 7 steps) to 46 min (64 atoms, 28 k-points, 4 steps) on 16 vCPUs (AMD EPYC), summing to 87 min.", "r²SCAN relaxation in a fixed cell, 2 runs (spin-polarised, cell with vacuum): 1.7 h (96 atoms, 28 k-points, 6 steps) and 1.8 h (64 atoms, 8 k-points, 9 steps) on 32 vCPUs.", "r²SCAN single point, 10 runs (spin-polarised): from 32 s (8 atoms, 375 k-points) to 19 min (88 atoms, 21 k-points, cell with vacuum) on 16 vCPUs (AMD EPYC), summing to 62 min.", "r²SCAN single point, 2 runs (8 atoms, spin-polarised): 44 s (350 k-points) and 48 s (441 k-points) on 4 vCPUs (AMD EPYC).", "r²SCAN single point, 3 runs (50 k-points, spin-polarised, cell with vacuum): from 15 min (64 atoms) to 2.0 h (96 atoms) on 32 vCPUs (AMD EPYC), summing to 3.9 h.", "r²SCAN single point with band energies, 2 runs (spin-polarised, cell with vacuum): 16 min (56 atoms, 25 k-points, bands at 38 k-points) and 32 min (88 atoms, 21 k-points, bands at 26 k-points) on 16 vCPUs (AMD EPYC).", "r²SCAN single point with band energies, 2 runs (8 atoms, bands at 1 k-point, spin-polarised): 10 s (75 k-points) and 17 s (243 k-points) on 4 vCPUs (AMD EPYC).", "HSE06 single point with band energies (8 atoms, 75 k-points, bands at 6 k-points, spin-polarised): 1.7 min on 16 vCPUs (AMD EPYC).", "HSE06 single point, with its SCF unconverged, 4 runs (spin-polarised, cell with vacuum): from 6.5 min (40 atoms, 9 k-points) to 31 min (56 atoms, 8 k-points) on 16 vCPUs (AMD EPYC), summing to 73 min.", "HSE06 single point, with its SCF unconverged (64 atoms, 8 k-points, spin-polarised, cell with vacuum): 17 min on 32 vCPUs (Intel Xeon).", "r²SCAN relaxation in a fixed cell, with its SCF unconverged (64 atoms, 8 k-points, spin-polarised, cell with vacuum, 5 steps): 47 min on 16 vCPUs (AMD EPYC).", "HSE06 single point, unfinished (64 atoms, 8 k-points, spin-polarised, cell with vacuum): 6.3 h on 32 vCPUs (AMD EPYC).", "Together these used 533 vCPU-hours.", "These runs were for 3 cuts of its faces together."]}}